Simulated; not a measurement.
{"formula": "TaN", "space_group": "Fm-3m", "property": "relaxed structure and ground state", "method": {"name": "rVV10", "program": "VASP 6.6.1", "in_general": "The crystal is relaxed with density functional theory in VASP, a plane-wave PAW code, using rVV10, a nonlocal van der Waals functional, with spin. DFT starts from a learned potential's guess (PET-MAD or PET-OMat) where that lies near the starting structure, and from the starting structure too where the guess goes far. A few collinear magnetic orders are tried wherever a moment survives, and the relaxation keeps the starting symmetry unless such an order lowers it. All this is at 0 K, for perfectly ordered crystals, without zero-point energy, spin–orbit coupling or a Hubbard U. VASP gives the energies, forces and stresses, and our own optimiser moves the atoms and the cell, with the stress corrected for the finite cutoff."}, "structure": {"cell": {"a": 4.456}, "sites": [["Ta", "4a", 0, 0, 0], ["N", "4b", 0.5, 0.5, 0.5]], "relaxed_in": "rVV10", "starting_structure": "a calculated one from the Materials Project", "before_relaxation": {"space_group": "Fm-3m", "cell": {"a": 4.423}, "sites": [["Ta", "4a", 0, 0, 0], ["N", "4b", 0.5, 0.5, 0.5]]}}, "values": {"volume_Å3_per_atom": 11.06, "density_g_per_cm3": 14.63, "formation_energy_eV_per_atom": -0.833, "band_gap_eV": 0.0, "magnetic_order": "none"}, "notes_on_the_results": {"notes": ["Relaxed TaN: space group Fm-3m, 2 atoms in the primitive cell, 11.06 Å³ per atom, 14.63 g/cm³", "Neighbours: Ta has 6 N at 2.23 Å and 12 Ta at 3.15 Å [TaN₆ octahedron]. N has 6 Ta at 2.23 Å.", "Formation energy: −0.833 eV per atom, from bcc Ta (space group Im-3m) and N₂ molecules.", "Magnetism: no moments. No lower state came from starting with parallel spins.", "Band gap (rVV10): none, so it is a metal. The density of states at the Fermi level, averaged over about 0.1 eV, is 0.39 per eV per atom."]}, "run_times": {"this_calculation": ["VASP, rVV10 single point, 3 runs (2 atoms, light settings): from 11 s (6×6×6 k-mesh, spin-polarised) to 19 s (12×12×12 k-mesh, spin-polarised) on 16 vCPUs, summing to 41 s.", "The learned potential PET-OMat, finite-difference Hessian to precondition DFT's relaxation, 2 runs (2 atoms): 6 s each on 4 vCPUs (AMD EPYC).", "VASP, rVV10 relaxation, 2 runs (2 atoms, 3 steps): 41 s (17×17×17 k-mesh) and 43 s (13×13×13 k-mesh) on 16 vCPUs (Intel Xeon).", "VASP, rVV10 single point with band energies (2 atoms, 2,000 k-points, bands at 177 k-points): 19 s on 16 vCPUs (Intel Xeon).", "Together these used 39 vCPU-minutes."]}}